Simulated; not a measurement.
{"formula": "GaAs3O9", "space_group": "Cc", "property": "orbital make-up of the electronic states", "method": {"name": "r²SCAN, with Löwdin's projections of the states", "program": "our DFT code", "known_error": "In our tests on 61 crystals, our DFT code and VASP agreed within 0.05 eV on a centre and 1 point on a share nine times in ten, but another choice of orbitals often changes a share by 10 to 60% of itself, and typically moves a centre by 0.1 eV, or by 0.3 for an early metal's d and 0.7 for a metal's p."}, "notes": ["Our DFT code projects the states on free atoms' orbitals, made orthogonal by Löwdin's method, and our own script averages over energy, so counts and shares are approximate.", "A shell's centre is the mean energy of the middle 80% of its filled states, over all its element's atoms, and its marks are the means around their 10% and 90% points. Its count includes its share of the bonds, so a formally empty shell has one too.", "What a shell has below the lowest energy that is counted, as in the 2s bands of N, O and F, is left out, so its count can be short.", "Energies are from the valence-band top, and states are counted down to −12 eV, or −17 for Ga 4s and As 4s. A shell may have gaps between its marks, so its centre is a mean and needn't be a level. Weight in a distant band can pull a mark far out, and the centre too.", "The shares of the highest filled and the lowest empty state are means over any states that are degenerate with them. Those within 0.3 eV can differ, since a flatter band nearby can outweigh that state.", "The rest of the states lies in shells that aren't named, such as most elements' outer s, or in no orbital, as between the atoms.", "The remaining notes are on the crystal's structure and ground state.", "The gap in r²SCAN is typically 20 to 30% too narrow, by our tests."], "structure": {"cell": {"a": 13.481, "b": 6.665, "c": 9.672, "beta": 126.99}, "sites": [["Ga", "4a", 0, 0.2343, 0], ["As", "4a", 0.1295, 0.104, 0.8167], ["As", "4a", 0.2393, 0.4605, 0.7281], ["As", "4a", 0.3694, 0.0806, 0.6803], ["O", "4a", 0.0122, 0.1046, 0.8276], ["O", "4a", 0.1217, 0.0455, 0.1757], ["O", "4a", 0.1427, 0.3471, 0.7668], ["O", "4a", 0.1495, 0.3823, 0.0697], ["O", "4a", 0.2655, 0.2755, 0.6255], ["O", "4a", 0.2779, 0.0851, 0.0107], ["O", "4a", 0.3628, 0.4584, 0.4154], ["O", "4a", 0.404, 0.0309, 0.3562], ["O", "4a", 0.4819, 0.166, 0.6757]], "relaxed_in": "r²SCAN", "starting_structure": "a calculated one from the Alexandria database"}, "values": {"filled_shells": {"Ga 4s": {"electrons_per_atom": 0.5, "centre_eV": -6.72, "lower_mark_eV": -9.3, "upper_mark_eV": -3.0}, "Ga 4p": {"electrons_per_atom": 0.8, "centre_eV": -4.5, "lower_mark_eV": -7.2, "upper_mark_eV": -1.7}, "As 4s": {"electrons_per_atom": 0.5, "centre_eV": -9.05, "lower_mark_eV": -11.1, "upper_mark_eV": -4.9}, "As 4p": {"electrons_per_atom": 1.2, "centre_eV": -5.01, "lower_mark_eV": -8.5, "upper_mark_eV": -1.9}, "O 2p": {"electrons_per_atom": 4.9, "centre_eV": -2.44, "lower_mark_eV": -6.7, "upper_mark_eV": -0.5}}, "shares_within_0.3_eV_of_the_valence_band_top_percent": {"O 2p": 97, "As 4p": 1, "the rest": 2}, "shares_within_0.3_eV_of_the_conduction_band_bottom_percent": {"As 4s": 37, "O 2p": 29, "Ga 4s": 13, "Ga 4p": 1, "As 4p": 1, "the rest": 18}, "shares_of_the_highest_filled_state_percent": {"O 2p": 97, "As 4p": 1, "the rest": 2}, "shares_of_the_lowest_empty_state_percent": {"As 4s": 38, "O 2p": 28, "Ga 4s": 14, "As 4p": 1, "the rest": 19}}, "ground_state": {"method": "r²SCAN", "program": "our DFT code", "energy_above_hull_meV_per_atom": 34, "magnetic_order": "none"}, "run_times": {"this_property": ["Our DFT code, r²SCAN single point with density of states (26 atoms, 5×5×5 k-mesh, 10×10×10 k-mesh for the density of states): 2.5 min on 16 vCPUs (AMD EPYC)."]}}